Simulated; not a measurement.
{"formula": "Sn2Sb2Se5", "space_group": "P-3m1", "property": "band gap under pressure", "method": {"name": "r²SCAN+rVV10, from cells of slightly less and more volume with the shape and atoms relaxed, at 0 K", "program": "dft", "known_error": "In our tests of r²SCAN on nine mostly stiff crystals without moments, the gap's dE/d ln V was on average 1.0 eV from the measured one and its dE/dP 7 meV per GPa, though a soft crystal's error per GPa can be many times that."}, "notes": ["Its molecules, chains or layers are only weakly bound to one another, so the modulus, and any slope per GPa, is rough.", "The remaining notes are on the crystal's structure and ground state.", "The ground state's two gaps alone don't show whether spin–orbit coupling has inverted the bands."], "caution": "Some of these results are doubtful; see the notes after them.", "values": {"gap_slope_with_pressure_meV_per_GPa": -81.9, "gap_slope_with_log_volume_eV": 3.14, "least_direct_gap_slope_with_log_volume_eV": 5.55, "hydrostatic_bulk_modulus_GPa": 38.4}, "structure": {"cell": {"a": 4.113, "c": 16.597}, "sites": [["Sn", "2d", "1/3", "2/3", 0.1087], ["Sb", "2c", 0, 0, 0.3274], ["Se", "1a", 0, 0, 0], ["Se", "2d", "1/3", "2/3", 0.4166], ["Se", "2d", "1/3", "2/3", 0.7857]], "relaxed_in": "r²SCAN+rVV10", "starting_structure": "a calculated one, made by putting other elements into a structure from the Materials Project or the Crystallography Open Database and relaxing it with the learned potential PET-OMat"}, "ground_state": {"method": "r²SCAN+rVV10", "program": "dft", "energy_above_hull_meV_per_atom": 30, "band_gap_eV": 0.25, "band_gap_with_spin_orbit_eV": 0.16, "magnetic_order": "none"}, "notes_on_the_results": {"notes": ["With 1% less and more volume (steps of 0.01 in ln V), and the shape and atoms relaxed, the pressure changes by +0.41 and −0.36 GPa, which is a bulk modulus of 38.4 GPa. Each 1% of volume changes a by 0.20% and c by 0.59%.", "The r²SCAN+rVV10 gap changes by −34 meV when squeezed and by +29 meV when stretched, so dE/d ln V is 3.14 eV and dE/dP is −81.9 meV per GPa.", "The least direct gap changes by −56 meV when squeezed and by +55 meV when stretched, so its dE/d ln V is 5.55 eV and its dE/dP is −144.6 meV per GPa.", "Spin–orbit coupling may invert the bands, and these values, which leave it out, could then be far off.", "The remaining notes are on the crystal's structure and ground state.", "In r²SCAN+rVV10, a gap as narrow as this crystal's is often half the real one, or less."]}, "run_times": {"this_property": ["r²SCAN+rVV10 relaxation in a fixed cell, 7 runs (9 atoms, 225 k-points): from 6 s (1 step) to 12 s (5 steps) on 16 vCPUs (AMD EPYC), summing to 65 s.", "r²SCAN+rVV10 single point with band energies, 3 runs (9 atoms, 144 k-points, bands at 96 k-points): 9 to 11 s each on 16 vCPUs (AMD EPYC), summing to 30 s.", "Together these used 25 vCPU-minutes."]}}